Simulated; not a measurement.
{"formula": "CsBa2SnS4Cl", "space_group": "P2_1/c", "property": "a calculation that gave no result", "of": "a U for most anions' p and metals' d shells, and the gap", "method": {"name": "ACBN0, starting from the crystal as relaxed in r²SCAN+rVV10", "program": "Octopus 16.4", "in_general": "ACBN0 gives most anions' p shells and most metals' filled or filling d shells a U, from their Hartree–Fock energy, self-consistently in PBEsol without spin–orbit coupling. Its orbitals aren't orthogonalised, which can change gaps by 1 eV. A magnet starts from its ground state's order, and its orbitals' states aren't searched. On 67 crystals, four magnetic, our tests missed measured gaps by 0.5 eV on average, and by up to 2.4. Our own scripts read the gaps from them."}, "notes": ["Its times may leave out other runs that it had begun."], "structure": {"cell": {"a": 9.986, "b": 8.824, "c": 12.534, "beta": 90.74}, "sites": [["Cs", "4e", 0.0214, 0.0844, 0.328], ["Ba", "4e", 0.2473, 0.6032, 0.4769], ["Ba", "4e", 0.4798, 0.0936, 0.3219], ["Sn", "4e", 0.2576, 0.1883, 0.5995], ["S", "4e", 0.06, 0.1746, 0.0582], ["S", "4e", 0.2809, 0.1279, 0.7852], ["S", "4e", 0.2828, 0.5387, 0.9991], ["S", "4e", 0.4466, 0.1585, 0.0619], ["Cl", "4e", 0.2832, 0.6713, 0.7262]], "relaxed_in": "r²SCAN+rVV10", "starting_structure": "a measured one from the Crystallography Open Database"}, "notes_on_the_results": {"notes": ["The calculation was stopped at our limit on time or memory, which doesn't show that ACBN0 fails here."]}, "run_times": {"this_calculation": ["Octopus, PBEsol ACBN0 self-consistent DFT+U ground state, unfinished (36 atoms, 2×2×2 k-mesh, 52×60×74 real-space grid): 5.8 h on 32 vCPUs (Intel Xeon)."]}}